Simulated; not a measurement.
{"formula": "Sr3Al3Ge2SbO14", "space_group": "P321", "property": "point defect", "of": {"defect": "Si on Sb's site"}, "method": {"name": "r²SCAN supercell at one k-point, searched from several starting structures in PBEsol, relaxed in VASP, given its energies by single points in our DFT code, corrected for its size, and set against HSE06's band edges", "program": "VASP 6.6.1 for the supercells' structures, with our DFT code for their energies, our DFT code for the band edges and the permittivity, and pydefect 0.10.1 for the correction", "known_error": "Twenty-four acceptors' levels were 0.26 eV from measured ones on average, and mostly too deep, and localised holes were up to 0.8 eV too deep; formation energies were 0.5 eV off for Schottky and Frenkel pairs, nearly all in halides, and a like calculation of neutral oxygen vacancies was 0.8 eV off. All those tests but the oxygen vacancies' had VASP's energies for the supercells, and not our DFT code's. The cells weren't relaxed again in our DFT code, which would usually change the energies only slightly. A capture's relaxation and emission peak are more sensitive to that."}, "notes": ["Charges from +3 to −1 were calculated, in a supercell of 69 atoms whose images lie 9.7 Å apart. There, at one mean-value k-point, away from Γ, VASP relaxed 17 defect structures with PBEsol, and then, with r²SCAN, the best at each charge that the defect held. A relaxation stops, often at its first step in the second functional, once it is predicted to gain under 4 meV more in the first or 8 meV in the second, and that gain is counted. One that runs out of steps may have up to 50 meV left. The size correction (after Kumagai and Oba) uses a static permittivity of 9.5 to 12.5 by axis.", "Each charge's spin was chosen at a k-point that splits degenerate levels, and in PBEsol unless another came close there, so a higher one may be the true one. Only the nearest neighbours are listed, so longer bonds may be left out. HSE06 often makes so wide a gap too narrow, by a few tenths of an eV or, in the widest, by over 2 eV, so levels may lie further from one edge or both than is given, and one just inside the true gap may be missed. The edges' error also passes into the formation energies of charged states, and of those with a shallow or localised carrier.", "The remaining notes are on the crystal's structure and ground state.", "The gap in r²SCAN is typically 20 to 30% too narrow, by our tests."], "caution": "Some of these results are doubtful; see the notes after them.", "structure": {"cell": {"a": 8.311, "c": 5.051}, "sites": [["Sr", "3e", 0.4259, 0, 0], ["Al", "3f", 0.7512, 0, 0.5], ["Ge", "2d", "1/3", "2/3", 0.4771], ["Sb", "1a", 0, 0, 0], ["O", "2d", "1/3", "2/3", 0.8167], ["O", "6g", 0.0968, 0.2195, 0.7633], ["O", "6g", 0.1586, 0.6998, 0.334]], "relaxed_in": "r²SCAN", "starting_structure": "a calculated one from the Materials Cloud three-dimensional crystals database, as copied in the data set Massive Atomic Diversity"}, "values": {"host_band_gap_eV": 5.47, "stable_charges": [0, -1], "further_charges_may_be_stable": true, "transition_levels": [{"charges": "0/-1", "above_valence_band_eV": 2.26, "below_conduction_band_eV": 3.2, "kind": "hole localised at the defect"}], "formation_energy_with_fermi_level_at_valence_band_top_eV": {"0": 2.14, "-1": 4.4}, "formation_energy_with_fermi_level_in_mid_gap_eV": 1.66, "growth_for_these_energies": {"favours_the_defect": "most", "chemical_potentials_from_elements_at_0_K_eV": {"Si": -7.22, "Sb": -3.68}, "in_equilibrium_with": ["O₂ gas at 1000 K and 1 bar", "solid SrAl₁₂O₁₉ from the Materials Project", "solid Sr₃Al₂Ge₄O₁₄ from our own calculations", "solid SrAl₂Si₂O₈ from the Materials Project", "solid Sr₂Al₂SiO₇ from the Materials Project"]}, "unpaired_electrons": {"0": 1, "-1": 0}, "capture_of_a_carrier": {"charge_before": 0, "captures": "electron", "zero_phonon_line_eV": 3.2, "relaxation_energy_eV": 1.39, "mean_phonon_energy_meV": 72, "huang_rhys_factor": 19.1, "classical_barrier_to_nonradiative_capture_eV": 0.6, "emission_peak_if_radiative_eV": 1.82, "emission_width_at_300_K_eV": 0.79}}, "ground_state": {"method": "r²SCAN", "program": "our DFT code", "energy_above_hull_meV_per_atom": 0, "magnetic_order": "none"}, "notes_on_the_results": {"notes": ["Aligned by the mean electrostatic potential, HSE06's valence-band top lies 0.83 eV below r²SCAN's, and its conduction-band bottom 0.30 eV above r²SCAN's, whose gap is 4.34 eV with the supercell's settings. These values leave out spin–orbit coupling, which hardly changes the ground state's gap. Unless it is said below, a deep level stays put while those edges move, so its depth changes by that edge's shift.", "The formation energies and levels are from single points in our DFT code with r²SCAN, at the same k-point, on the structures that VASP relaxed: the perfect cell's and the defect's at charges of +3, +2, +1, 0 and −1, and also as the trapped hole distorts it. The elements' energies are our DFT code's too, as the chemical potentials are. The structures, the spins, the orbitals that decide which states count and the relaxation that follows a capture are VASP's. So are r²SCAN's own gap and band edges above, and the energy by which the perfect crystal traps a carrier, which therefore compares only roughly with the energies here.", "At the level (0/−1) the hole is localised on a pair of O that were 2.53 Å apart. Its energy is taken from the orbital that it empties, in the distorted cell with that orbital filled, since r²SCAN would spread it out, and moves with the valence-band top from r²SCAN to HSE06.", "At a charge of −1, it has 6 O at 1.82 Å, where Sb had 6 O at 1.98 Å. At a charge of +2, with three unpaired electrons and 83% of the atoms' spin on six O, it has 6 O at 1.77 Å, where Sb had 6 O at 1.98 Å. At a charge of 0 the defect has the localised hole. It is shared by two O, which close from 2.53 to 2.28 Å and hold 61% and 30% of its orbital.", "At a charge of 0 the defect can capture an electron from the conduction-band bottom, which frees 3.20 eV. The atoms then move, by 2.2 amu^½ Å in mass-weighted distance, and give 1.39 eV to phonons, so the emission peaks at 1.82 eV. Of that relaxation, 0.42 eV is the correction for the cell's size, mostly for the ions' polarisation beyond it. The motion and its forces are only those within the cell. By the forces that set off that motion, the phonons' mean energy is 72 meV, and so the Huang–Rhys factor is 19. That makes the band 0.75 eV wide at half its height in the cold, and 0.79 eV at 300 K. The two states' parabolas cross 0.60 eV up, which is the classical barrier to capture without light. Any error in HSE06's gap passes into these energies. Stiff modes rule the phonons' mean energy, so the Huang–Rhys factor is a lower bound. The electron is taken from its band's edge, though by this method it first traps itself in this crystal, by 0.36 eV, which would lower the zero-phonon line by as much. In our tests in GaN, this method's emission peaks were 0.15 to 0.9 eV too low.", "At a charge of +2, but for the move of the valence-band top to HSE06's, holes are bound hardly more deeply than in the perfect crystal, if at all, and may lie on the host. So that charge isn't counted. By this method a hole also traps itself in the perfect crystal, by 0.85 eV, so no more than the rest of its depth binds it to the defect. Whether a charge more positive than 0 is stable isn't known, since that turns on an energy that this method can't give.", "These numbers aren't settled, and are only for information. With the Fermi level at the valence-band top, the formation energy came out at 0.91 eV at a charge of +2 and 1.57 eV at +1. Counted from the valence-band top, the runs put the level (+2/0) at 0.61 eV.", "O₂ is taken as no richer than at 1000 K and 1 bar, and all else is at 0 K. With the Fermi level less than 1.07 eV below the conduction-band bottom its energy is below zero, so it would form until it had pushed the Fermi level back."]}, "run_times": {"this_property": ["Our DFT code, r²SCAN single point (23 atoms, 36 k-points): 21 s on 4 vCPUs (Intel Xeon Platinum 8259CL).", "Our DFT code, HSE06 single point with band energies (23 atoms, 36 k-points, bands at 2 k-points): 74 s on 16 vCPUs (AMD EPYC).", "Our DFT code, r²SCAN single point with band energies (23 atoms, 72 k-points, bands at 4 k-points): 18 s on 4 vCPUs (AMD EPYC).", "Our DFT code, r²SCAN DFPT Γ-point phonons, permittivity and Born charges with their ground state (23 atoms, 36 k-points, further k-points of its own for the field's response): 71 s on 16 vCPUs (AMD EPYC).", "pydefect, finite-size charge corrections, 27 runs: 2 to 5 s each on 4 vCPUs (AMD EPYC), summing to 79 s.", "Our DFT code, r²SCAN single point, 7 runs (69 atoms, 1 k-point): from 20 s (charged cell) to 57 s on 4 vCPUs (Intel Xeon), summing to 4.1 min.", "Our DFT code, r²SCAN single point with band energies (23 atoms, 72 k-points, bands at 13 k-points): 32 s on 4 vCPUs (Intel Xeon).", "Its runs, timed or not, include those on the perfect crystal, and any on an element, but not those behind its hull of competing phases."]}}